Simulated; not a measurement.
{"formula": "Pd6CuSn2", "space_group": "P4_2/mnm", "property": "Bader charges", "method": {"name": "r²SCAN, with Bader's analysis of the density", "program": "our DFT code", "known_error": "In our tests on over 100 crystals, our DFT code's and VASP's mean charges of an element differed by 0.01 e in the median, and by about 0.3 e at most, in perchlorates, where our DFT code's match a calculation with all the electrons."}, "notes": ["Sites are numbered by element in the order of the structure's list, and are given only where an element's atoms differ by 0.05 e or more.", "A Bader charge is not an oxidation state: in a salt it's usually smaller, and in an alloy it also counts how the atoms share the space.", "Our own script averages the atoms' charges, and gives any maximum of the density on a bond between two like atoms of a non-metal or metalloid to those atoms.", "Electrons between the atoms, as in an electride, count as an atom's unless the density has a maximum there.", "The values leave out spin–orbit coupling."], "structure": {"cell": {"a": 8.193, "c": 4.181}, "sites": [["Pd", "4f", 0.3685, 0.3685, 0], ["Pd", "8i", 0.0242, 0.3269, 0], ["Cu", "2a", 0, 0, 0], ["Sn", "4g", 0.3038, 0.6962, 0]], "relaxed_in": "r²SCAN", "starting_structure": "a calculated one from the Alexandria database"}, "values": {"mean_charges_e": {"Pd": -0.32, "Cu": 0.24, "Sn": 0.83}, "charges_of_unlike_sites_e": {"Pd1": -0.35, "Pd2": -0.3}, "mean_basin_volumes_Å3": {"Pd": 16.4, "Cu": 11.3, "Sn": 15.3}}, "ground_state": {"method": "r²SCAN", "program": "our DFT code", "energy_above_hull_meV_per_atom": 5, "magnetic_order": "none"}, "run_times": {"this_property": ["Our DFT code, r²SCAN single point with Bader charges (18 atoms, 300 k-points): 67 s on 4 vCPUs (AMD EPYC)."]}}